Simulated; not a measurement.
{"formula": "YCuZnGa2", "space_group": "I-4m2", "property": "orbital make-up of the electronic states", "method": {"name": "r²SCAN, with Löwdin's projections of the states", "program": "our DFT code", "known_error": "In our tests on 61 crystals, our DFT code and VASP agreed within 0.05 eV on a centre and 1 point on a share nine times in ten, but another choice of orbitals often changes a share by 10 to 60% of itself, and typically moves a centre by 0.1 eV, or by 0.3 for an early metal's d and 0.7 for a metal's p."}, "notes": ["Our DFT code projects the states on free atoms' orbitals, made orthogonal by Löwdin's method, and our own script averages over energy, so counts and shares are approximate.", "A shell's centre is the mean energy of the middle 80% of its filled states, over all its element's atoms, and its marks are the means around their 10% and 90% points. Its count includes its share of the bonds, so a formally empty shell has one too.", "In our tests against measurement (in arXiv:1505.05245 and arXiv:2007.11150), r²SCAN put the d states of Zn and Cd 1.6 to 3.2 eV too high.", "Energies are from the Fermi level, and states are counted down to −12 eV, or −17 for Y 4d, Zn 3d, Ga 4s and Ga 4p. A shell may have gaps between its marks, so its centre is a mean and needn't be a level. Weight in a distant band can pull a mark far out, and the centre too.", "Densities of states are of both spins, and are converged to about 5%, except beside narrow peaks and in dips. Those at the Fermi level are averaged over about 0.1 eV, so beside a steep edge they take in its tail.", "The rest of the states lies in shells that aren't named, such as most elements' outer s, or in no orbital, as between the atoms. Most metals' empty p shells aren't projected on, so their neighbours' counts and shares take in part of that weight.", "The d shell of Y is wide enough to take in part of the neighbours' states, so its weight in the filled states and at the Fermi level can be too high."], "structure": {"cell": {"a": 4.105, "c": 10.304}, "sites": [["Y", "2a", 0, 0, 0], ["Cu", "2c", 0, 0.5, 0.25], ["Zn", "2d", 0, 0.5, 0.75], ["Ga", "4e", 0, 0, 0.3818]], "relaxed_in": "r²SCAN", "starting_structure": "a calculated one from the Alexandria database"}, "values": {"filled_shells": {"Y 4d": {"electrons_per_atom": 2.2, "centre_eV": -2.25, "lower_mark_eV": -7.1, "upper_mark_eV": -0.3}, "Cu 3d": {"electrons_per_atom": 9.7, "centre_eV": -3.22, "lower_mark_eV": -3.9, "upper_mark_eV": -2.3}, "Zn 3d": {"electrons_per_atom": 9.9, "centre_eV": -7.6, "lower_mark_eV": -8.0, "upper_mark_eV": -7.2}, "Ga 4s": {"electrons_per_atom": 1.2, "centre_eV": -6.94, "lower_mark_eV": -9.3, "upper_mark_eV": -2.2}, "Ga 4p": {"electrons_per_atom": 2.8, "centre_eV": -2.86, "lower_mark_eV": -6.9, "upper_mark_eV": -0.6}}, "states_at_the_fermi_level_per_eV_per_atom": 0.32, "mean_states_per_eV_per_atom_in_ranges_from_the_fermi_level": {"−1.5 to 0 eV": 0.49, "−0.3 to 0 eV": 0.35, "0 to 0.3 eV": 0.29, "0 to 1.5 eV": 0.24}, "shares_at_the_fermi_level_percent": {"Y 4d": 41, "Ga 4p": 37, "Cu 3d": 6, "Ga 4s": 5, "Zn 3d": 1, "the rest": 10}, "states_at_the_fermi_level_per_eV_per_atom_of_its_element": {"Y 4d": 0.65, "Cu 3d": 0.1, "Zn 3d": 0.013, "Ga 4s": 0.036, "Ga 4p": 0.29}}, "ground_state": {"method": "r²SCAN", "program": "our DFT code", "energy_above_hull_meV_per_atom": 7, "magnetic_order": "none"}, "notes_on_the_results": {"notes": ["Within 1.5 eV of the Fermi level the density of states, per eV and atom and averaged over about 0.1 eV, is highest (0.60) at −1.10 eV. It stays above half of that from −2.48 to +0.08 eV, which reaches beyond those 1.5 eV. Within 1.5 eV of the Fermi level it is lowest (0.16) at +1.05 eV."]}, "run_times": {"this_property": ["Our DFT code, r²SCAN single point with density of states (5 atoms, 9×9×9 k-mesh, 17×17×17 k-mesh for the density of states): 70 s on 4 vCPUs (Intel Xeon)."]}}